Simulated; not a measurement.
{"formula": "FeGe(OH)6", "space_group": "P-1", "property": "relaxed structure and ground state", "method": {"name": "revPBE+D3", "program": "dft", "in_general": "The crystal is relaxed with density functional theory in a plane-wave PAW code, using revPBE+D3, with spin. That is revPBE, a GGA functional, with the D3(BJ) correction for dispersion forces. DFT starts from a learned potential's guess (PET-MAD or PET-OMat) where that lies near the starting structure, and from the starting structure too where the guess goes far. A few collinear magnetic orders are tried wherever a moment survives, and the relaxation keeps the starting symmetry unless such an order lowers it. All this is at 0 K, for perfectly ordered crystals, without zero-point energy, spin–orbit coupling or a Hubbard U.", "caveats": ["The real crystal is in P4₂/n, with its H disordered. This is an ordered model of it."]}, "caution": "Some of these results are doubtful; see the notes after them.", "structure": {"cell": {"a": 7.449, "b": 7.54, "c": 7.558, "alpha": 90.15, "beta": 90.3, "gamma": 90.23}, "sites": [["Fe", "1a", 0, 0, 0], ["Fe", "1e", 0.5, 0.5, 0], ["Fe", "1f", 0.5, 0, 0.5], ["Fe", "1g", 0, 0.5, 0.5], ["Ge", "1b", 0, 0, 0.5], ["Ge", "1c", 0, 0.5, 0], ["Ge", "1d", 0.5, 0, 0], ["Ge", "1h", 0.5, 0.5, 0.5], ["O", "2i", 0.0602, 0.4251, 0.766], ["O", "2i", 0.0747, 0.0772, 0.7319], ["O", "2i", 0.0874, 0.7358, 0.9383], ["O", "2i", 0.0893, 0.7656, 0.555], ["O", "2i", 0.2342, 0.0683, 0.4168], ["O", "2i", 0.2371, 0.4322, 0.078], ["O", "2i", 0.2636, 0.0829, 0.0635], ["O", "2i", 0.2652, 0.4203, 0.427], ["O", "2i", 0.4107, 0.5557, 0.7341], ["O", "2i", 0.414, 0.9413, 0.7641], ["O", "2i", 0.4276, 0.7674, 0.0752], ["O", "2i", 0.436, 0.735, 0.4283], ["H", "2i", 0.0679, 0.2922, 0.7585], ["H", "2i", 0.0979, 0.7391, 0.8081], ["H", "2i", 0.2008, 0.0354, 0.7417], ["H", "2i", 0.2139, 0.7617, 0.5096], ["H", "2i", 0.2392, 0.0611, 0.285], ["H", "2i", 0.2408, 0.437, 0.2107], ["H", "2i", 0.2598, 0.2161, 0.0597], ["H", "2i", 0.2608, 0.2884, 0.435], ["H", "2i", 0.2864, 0.5092, 0.7364], ["H", "2i", 0.2995, 0.7575, 0.0365], ["H", "2i", 0.4013, 0.8109, 0.7605], ["H", "2i", 0.4316, 0.7388, 0.2968]], "relaxed_in": "revPBE+D3", "starting_structure": "one from the Crystallography Open Database (Ross et al., American Mineralogist, 1988), to which we added H by geometry", "before_relaxation": {"space_group": "P1", "cell": {"a": 7.488, "b": 7.594, "c": 7.594, "alpha": 90, "beta": 90, "gamma": 90}, "sites": [["Fe", "1a", 0, 0, 0], ["Fe", "1a", 0, 0.5, 0.5], ["Fe", "1a", 0.5, 0, 0.5], ["Fe", "1a", 0.5, 0.5, 0], ["Ge", "1a", 0, 0, 0.5], ["Ge", "1a", 0, 0.5, 0], ["Ge", "1a", 0.5, 0, 0], ["Ge", "1a", 0.5, 0.5, 0.5], ["O", "1a", 0.065, 0.073, 0.268], ["O", "1a", 0.065, 0.427, 0.232], ["O", "1a", 0.083, 0.733, 0.057], ["O", "1a", 0.083, 0.767, 0.443], ["O", "1a", 0.233, 0.063, 0.579], ["O", "1a", 0.233, 0.437, 0.921], ["O", "1a", 0.267, 0.079, 0.937], ["O", "1a", 0.267, 0.421, 0.563], ["O", "1a", 0.417, 0.557, 0.267], ["O", "1a", 0.417, 0.943, 0.233], ["O", "1a", 0.435, 0.732, 0.573], ["O", "1a", 0.435, 0.768, 0.927], ["O", "1a", 0.565, 0.232, 0.073], ["O", "1a", 0.565, 0.268, 0.427], ["O", "1a", 0.583, 0.057, 0.767], ["O", "1a", 0.583, 0.443, 0.733], ["O", "1a", 0.733, 0.579, 0.437], ["O", "1a", 0.733, 0.921, 0.063], ["O", "1a", 0.767, 0.563, 0.079], ["O", "1a", 0.767, 0.937, 0.421], ["O", "1a", 0.917, 0.233, 0.557], ["O", "1a", 0.917, 0.267, 0.943], ["O", "1a", 0.935, 0.573, 0.768], ["O", "1a", 0.935, 0.927, 0.732], ["H", "1a", 0.0227, 0.1965, 0.2717], ["H", "1a", 0.098, 0.7688, 0.3135], ["H", "1a", 0.1963, 0.4359, 0.2196], ["H", "1a", 0.2124, 0.7271, 0.0308], ["H", "1a", 0.216, 0.0491, 0.7075], ["H", "1a", 0.2178, 0.462, 0.7939], ["H", "1a", 0.2824, 0.2997, 0.5176], ["H", "1a", 0.2879, 0.2068, 0.9522], ["H", "1a", 0.2896, 0.9767, 0.2244], ["H", "1a", 0.303, 0.7289, 0.5668], ["H", "1a", 0.4159, 0.6869, 0.2785], ["H", "1a", 0.4747, 0.7769, 0.803], ["H", "1a", 0.5237, 0.2194, 0.1962], ["H", "1a", 0.5886, 0.3134, 0.7201], ["H", "1a", 0.6963, 0.2832, 0.4233], ["H", "1a", 0.7091, 0.021, 0.7825], ["H", "1a", 0.7216, 0.7069, 0.4594], ["H", "1a", 0.726, 0.7974, 0.0222], ["H", "1a", 0.7762, 0.9521, 0.2918], ["H", "1a", 0.7836, 0.5463, 0.2072], ["H", "1a", 0.7914, 0.2798, 0.9815], ["H", "1a", 0.8034, 0.5682, 0.7798], ["H", "1a", 0.9015, 0.2142, 0.6851], ["H", "1a", 0.9726, 0.8023, 0.7243]]}}, "values": {"volume_Å3_per_atom": 7.58, "density_g_per_cm3": 3.61, "formation_energy_eV_per_atom": -1.119, "band_gap_eV": 0.31, "least_direct_gap_eV": 0.31, "magnetic_order": "ferromagnetic", "net_spin_moment_μB_per_formula_unit": 4.0, "largest_atomic_spin_moment_μB": 3.42}, "notes_on_the_results": {"notes": ["Relaxed FeGe(OH)₆: space group P-1, 56 atoms in the primitive cell, 7.58 Å³ per atom, 3.61 g/cm³", "The crystal began in space group P1 with 56 atoms in the primitive cell, and ended within 0.03 Å of this higher symmetry.", "Neighbours: Fe1, Fe2, Fe3 and Fe4 have 6 O at 2.11 to 2.18 Å [FeO₆ octahedron, angles 84 to 96°]. Ge1, Ge2, Ge3 and Ge4 have 6 O at 1.91 to 1.95 Å [GeO₆ octahedron]. O1, O2, O3, O4, O5, O6, O7, O8, O9, O10, O11 and O12 have 1 H at 0.99 to 1.01 Å, 1 Ge at 1.91 to 1.95 Å and 1 Fe at 2.11 to 2.18 Å (Ge–O–Fe 133 to 138°). H1, H3, H5, H6, H7, H8, H10 and H12 have 1 O at 0.99 to 1.01 Å, and face 1 O at 1.63 to 1.75 Å (O–H···O 170 to 176°). H2, H4, H9 and H11 have 1 O at 0.99 Å, and face 1 O at 1.78 to 1.94 Å (O–H···O 171 to 175°). The shortest Fe–Ge distance is 3.72 Å.", "DFT ends in this structure both from the starting structure and from a learned potential's guess.", "Formation energy: −1.119 eV per atom, from ferromagnetic bcc Fe (space group Im-3m), Ge (space group Fd-3m), O₂ molecules and H₂ molecules.", "D3's coefficients for Fe aren't steady in this crystal. As its lengths go from 85% to 102%, their change moves D3's energy by 42 meV per atom, by the program s-dftd3. In our tests of HSE06+D3, crystals in which it moved by over 8 meV per atom typically came out 2% larger in volume than in r²SCAN+rVV10, and others 3% smaller. So this cell and its energy may be false.", "Magnetism: undecided, since the lowest states are too close to rank with confidence. One has a net moment of 2.0 μB per formula unit, and the results here are for another, which is ferromagnetic, with a net moment of 4.00 μB per formula unit (μ₀M = 0.439 T). The moments within atomic spheres, whose radii are about 0.4 of each atom's shortest bond and so grow with it, are Fe4 3.42, Fe1 3.37, Fe2 3.40, Fe3 3.41 μB.", "This is the lowest state found from 34 collinear starts. On the structure relaxed from parallel spins, rougher runs with fewer k-points give the states these energies in meV per Fe, by the share of pairs that are opposed: parallel, 0; none of Fe3–Fe4 at 5.29 Å, all of Fe1–Fe2 at 5.29 Å and none of Fe2–Fe4 at 5.29 Å, +0.7; none of Fe3–Fe4 at 5.29 Å, all of Fe1–Fe2 at 5.29 Å and all of Fe2–Fe4 at 5.29 Å, +0.8; all of Fe3–Fe4 at 5.29 Å, all of Fe1–Fe2 at 5.29 Å and none of Fe2–Fe4 at 5.29 Å, +1.3. With each relaxed and with the full k-points, the best other state lies 0.6 meV per Fe higher. The gap depends on the order: in revPBE+D3 and on the same k-points, the other state, with a net moment of 2.0 μB per formula unit, has a gap that is 0.12 eV wider. The list leaves out further states, from +0.9 up.", "Band gap (revPBE+D3): 0.31 eV, direct, at Γ. Both edges belong to the minority spin."], "on_the_method": {"caveats": ["D3's coefficients for Fe aren't steady in this crystal. As its lengths go from 85% to 102%, their change moves D3's energy by 42 meV per atom, by the program s-dftd3. In our tests of HSE06+D3, crystals in which it moved by over 8 meV per atom typically came out 2% larger in volume than in r²SCAN+rVV10, and others 3% smaller. So this cell and its energy may be false.", "D3's coefficients change steeply with this crystal's size, which may have given it a false cell, energy, modulus or magnetic order."]}}, "run_times": {"this_calculation": ["The learned potential PET-OMat, first guess at the structure, which DFT may not use (56 atoms): 25 s on 4 vCPUs (AMD EPYC).", "revPBE+D3 single point, 42 runs: from 13 s (56 atoms, 36 k-points, light settings) to 4.3 min (56 atoms, 128 k-points, spin-polarised) on 16 vCPUs, summing to 38 min.", "revPBE+D3 relaxation, 6 runs (spin-polarised): from 47 s (56 atoms, 96 k-points, 2 steps) to 3.1 min (112 atoms, 24 k-points, 6 steps) on 16 vCPUs, summing to 14 min.", "revPBE+D3 single point with band energies, 2 runs (56 atoms, 96 k-points, spin-polarised): 70 s (bands at 174 k-points) and 77 s (bands at 7 k-points) on 16 vCPUs.", "s-dftd3, D3 dispersion energies at several volumes (56 atoms): 1 s on 4 vCPUs (Intel Xeon).", "Together these used 15 vCPU-hours."]}}